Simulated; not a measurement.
{"formula": "Cu2B2SeS3", "space_group": "C2", "property": "point defect", "of": {"defect": "S on B's site"}, "method": {"name": "HSE06 supercell at one k-point, with the atoms held where r²SCAN left them after a search in PBEsol, and corrected for its size", "program": "VASP 6.6.1, with our DFT code for the band gap and the permittivities, and pydefect 0.10.1 for the correction", "known_error": "This sort of defect wasn't checked systematically, but donors' levels deeper than 0.1 eV were 0.3 eV from measured ones on average, and anion vacancies' 0.5 eV."}, "notes": ["Charges from +3 to −3 were calculated, in a supercell of 64 atoms whose images lie 10.2 Å apart. There, at one mean-value k-point, away from Γ, VASP relaxed 25 defect structures with PBEsol, and then, with r²SCAN, the best at each charge that the defect held. A relaxation stops, often at its first step in the second functional, once it is predicted to gain under 4 meV more in the first or 8 meV in the second, and that gain is counted. One that runs out of steps may have up to 50 meV left. The size correction (after Kumagai and Oba) uses a static permittivity of 9.2 to 9.5 by axis.", "VASP then ran HSE06 on six of the defect's structures and on the perfect cell, with the atoms held. Those are the states that were stable in r²SCAN or might become so, and the hybrid hasn't tested any other charge. The valence-band top is the perfect cell's highest level, moved by r²SCAN's step from its k-point to the true top, and the gap of 2.6 eV is HSE06's by our DFT code.", "Only the nearest neighbours are listed, so longer bonds may be left out.", "The remaining notes are on the crystal's structure and ground state.", "r²SCAN puts Cu's and Ag's filled d levels too high, so such a compound's gap is typically 0.6 to 1.1 eV too narrow, and can close."], "caution": "Some of these results are doubtful; see the notes after them.", "structure": {"cell": {"a": 10.436, "b": 5.014, "c": 5.116, "beta": 118.37}, "sites": [["Cu", "4c", 0.1335, 0, 0.8728], ["B", "4c", 0.1283, 0.5226, 0.3879], ["Se", "2a", 0, 0.3104, 0], ["S", "2b", 0, 0.7168, 0.5], ["S", "4c", 0.2499, 0.7674, 0.3059]], "relaxed_in": "r²SCAN", "starting_structure": "a calculated one from the Open Quantum Materials Database"}, "values": {"host_band_gap_eV": 2.57, "stable_charges": [1, 0, -1, -2, -3], "transition_levels": [{"charges": "+1/0", "above_valence_band_eV": 0.24, "below_conduction_band_eV": 2.33}, {"charges": "0/-1", "above_valence_band_eV": 1.05, "below_conduction_band_eV": 1.52}, {"charges": "-1/-2", "above_valence_band_eV": 1.55, "below_conduction_band_eV": 1.02}, {"charges": "-2/-3", "above_valence_band_eV": 2.04, "below_conduction_band_eV": 0.53}]}, "ground_state": {"method": "r²SCAN", "program": "our DFT code", "energy_above_hull_meV_per_atom": 21, "magnetic_order": "none"}, "notes_on_the_results": {"notes": ["As the Fermi level rises through the gap, the defect's charge goes from +1 to 0, then −1, then −2, then −3. (+1/0) lies 0.24 eV above the valence-band top and 2.33 eV below the conduction-band bottom. (0/−1) lies 1.05 eV above the valence-band top and 1.52 eV below the conduction-band bottom. (−1/−2) lies 1.55 eV above the valence-band top and 1.02 eV below the conduction-band bottom. (−2/−3) lies 2.04 eV above the valence-band top and 0.53 eV below the conduction-band bottom.", "Counting from the valence-band top, the study from r²SCAN's energies, in the same gap, has (+1/0) at 0.41 eV; (0/−1) at 1.27 eV; (−1/−2) at 1.76 eV; (−2/−3) at 2.26 eV. Not all of that study's levels are settled.", "At a charge of +1, it has 3 S at 2.08 to 2.49 Å and 1 Se at 2.54 Å, where B had 3 S at 1.95 Å and 1 Se at 2.08 Å, and lies 0.5 Å off the site. At a charge of 0, with one unpaired electron and 52% of the atoms' spin on two S, it has 2 S at 2.09 to 2.21 Å and 2 Cu at 2.41 Å, where B had 3 S at 1.95 Å and 1 Se at 2.08 Å (of which 1 Se is now 3.35 Å away and 1 S is now 2.82 Å away), and lies 1.4 Å off the site. At a charge of −1, it has 2 S at 2.00 to 2.39 Å and 1 Cu at 2.33 Å, where B had 3 S at 1.95 Å and 1 Se at 2.08 Å (of which 1 Se is now 3.17 Å away and 1 S is now 2.85 Å away), and lies 1.2 Å off the site, and one S atom has moved 0.8 Å away from the defect's site. At a charge of −2, with one unpaired electron and 51% of the atoms' spin on two S, it has 1 S at 1.99 Å and 1 Cu at 2.34 Å, where B had 3 S at 1.95 Å and 1 Se at 2.08 Å (of which 1 Se is now 3.12 Å away and 2 S are now 2.56 to 2.88 Å away), and lies 1.3 Å off the site, and one S atom has moved 1.0 Å away from the defect's site. At a charge of −3, it has 1 S at 2.04 Å and 2 Cu at 2.31 Å, where B had 3 S at 1.95 Å and 1 Se at 2.08 Å (of which 1 Se is now 3.06 Å away and 2 S are now 2.58 to 2.97 Å away), and lies 1.4 Å off the site, and one S atom has moved 1.2 Å away from the defect's site.", "Not every starting structure settled in the search for a distortion that traps a hole at a charge of −1, so a lower state at a charge of 0 may have been missed.", "In r²SCAN another spin lay about as low at a charge of −1. The hybrid wasn't run with that spin, so such a charge may be more stable than it seems here.", "HSE06 often makes so wide a gap too narrow, by a few tenths of an eV or, in the widest, by over 2 eV, so levels may lie further from one edge or both than is given, and one just inside the true gap may be missed."]}, "run_times": {"this_property": ["Our DFT code, r²SCAN single point (8 atoms, 75 k-points): 9 s on 4 vCPUs (AMD EPYC).", "Our DFT code, HSE06 single point with band energies (8 atoms, 75 k-points, bands at 3 k-points): 45 s on 16 vCPUs (AMD EPYC).", "Our DFT code, r²SCAN single point with band energies (8 atoms, 180 k-points, bands at 4 k-points): 15 s on 4 vCPUs (AMD EPYC).", "Our DFT code, r²SCAN DFPT Γ-point phonons, permittivity and Born charges with their ground state (8 atoms, 128 k-points, further k-points of its own for the field's response): 28 s on 16 vCPUs (AMD EPYC).", "pydefect, finite-size charge corrections, 37 runs: 1 to 4 s each on 4 vCPUs, summing to 1.7 min.", "Its runs, timed or not, include those on the perfect crystal, and the semilocal search for the defect's structures."]}}